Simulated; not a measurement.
{"formula": "Mg6InSn", "space_group": "P4/mmm", "property": "Mössbauer parameters", "of": {"nucleus": "119Sn"}, "method": {"name": "r²SCAN", "program": "dft", "known_error": "In our tests its isomer shifts missed 27 measured ones by 0.12 mm/s on average, and its splittings were typically a quarter off, and too large for tin(II)."}, "notes": ["The parameters are for atoms at rest. Velocities are for the γ ray of 23.87 keV. The splitting has the sign of eQVzz, for the excited level's tabulated quadrupole moment Q of −132 mb (Stone, IAEA, INDC(NDS)-0833, 2021).", "The isomer shift is against CaSnO₃ or SnO₂, from the density at the nucleus by a straight line that is fitted to the measured shifts of 27 sites. How well it ranks similar crystals hasn't been tested.", "Spin–orbit coupling is left out, which can move the gradients at and beside In and Sn. In our tests it moved some heavy elements' by next to nothing, and Bi's in Bi₂Se₃ by over half."], "structure": {"cell": {"a": 4.458, "c": 8.926}, "sites": [["Mg", "1a", 0, 0, 0], ["Mg", "1b", 0, 0, 0.5], ["Mg", "4i", 0, 0.5, 0.2486], ["In", "1c", 0.5, 0.5, 0], ["Sn", "1d", 0.5, 0.5, 0.5]], "relaxed_in": "r²SCAN", "starting_structure": "a calculated one from the Alexandria database"}, "values": {"sites": {"Sn": {"isomer_shift_mm_per_s": 2.06, "quadrupole_splitting_mm_per_s": -0.1, "Vzz_1e21_V_per_m2": 1.25, "asymmetry": 0, "Vzz_axis": "along c"}}}, "ground_state": {"method": "r²SCAN", "program": "dft", "energy_above_hull_meV_per_atom": 30, "magnetic_order": "none"}, "notes_on_the_results": {"notes": ["By Löwdin's projections, Sn's valence shell holds 1.81 s and 4.18 p electrons, of which the p orbital along the axis of Vzz holds 1.38 electrons, and the two across it 1.40 each on average. These counts move charge from anions to cations, so they compare only between sites with like neighbours, and to about 0.03 electron. In our tests an imbalance of under 0.2 electron followed the gradient poorly. In a few test crystals an s electron was worth about +3.6 mm/s of shift, and a p electron −0.4."]}, "run_times": {"this_property": ["r²SCAN single point with electric field gradients (8 atoms, 2,250 k-points): 12 s on 16 vCPUs (AMD EPYC).", "r²SCAN single point with electric field gradients (8 atoms, 980 k-points): 19 s on 4 vCPUs (AMD EPYC).", "r²SCAN single point (8 atoms, 486 k-points): 18 s on 4 vCPUs (AMD EPYC).", "Together these used 5.7 vCPU-minutes."]}}